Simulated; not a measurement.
{"formula": "YMg2Cu9", "space_group": "P6_3/mmc", "property": "dilute substitutional solute", "of": {"solute": "Ir"}, "method": {"name": "r²SCAN supercell, relaxed in a fixed cell and corrected for its strain", "program": "dft", "known_error": "In pure non-magnetic metals, plain r²SCAN missed 22 measured heats of solution by 0.13 eV on average and up to 0.5, 32 changes of volume by 0.6 Å³ and up to 3.8, with transition metals' the worst, and 18 bindings with a vacancy by 0.07 eV and up to 0.2, and all three heats at saturation were 0.3 to 0.7 eV too high; no compound was checked."}, "notes": ["One atom of Ir took the place of one of Cu or Mg or Y in a supercell of 96 atoms that repeats every 9.9 Å, and the atoms were relaxed in the fixed cell. Each of six unlike sites was calculated.", "An element's sites are numbered in the order in which the structure lists them."], "caution": "Some of these results are doubtful; see the notes after them.", "values": {"replaces": "Cu", "site": ["Cu", "2d", "1/3", "2/3", 0.75], "heat_of_solution_from_its_element_eV": -0.68, "chemical_potential_of_the_replaced_atom_for_that_heat_from_its_element_eV": -0.1, "heat_of_solution_at_saturation_eV": 0.1, "change_of_volume_Å3_per_solute_atom": 3.2}, "structure": {"cell": {"a": 4.965, "c": 16.014}, "sites": [["Y", "2c", "1/3", "2/3", 0.25], ["Mg", "4f", "1/3", "2/3", 0.0324], ["Cu", "2a", 0, 0, 0], ["Cu", "2b", 0, 0, 0.25], ["Cu", "2d", "1/3", "2/3", 0.75], ["Cu", "12k", 0.1678, 0.3356, 0.6234]], "relaxed_in": "r²SCAN", "starting_structure": "a calculated one from the Materials Project"}, "ground_state": {"method": "r²SCAN", "program": "dft", "energy_above_hull_meV_per_atom": 0, "magnetic_order": "none"}, "notes_on_the_results": {"notes": ["Its heat of solution on Cu3 is −0.68 eV, counted from fcc Ir (space group Fm-3m), so dissolving it gives off heat. That is for the growth of the host that favours the solute most, with a chemical potential, counted from the element at 0 K, of −0.10 eV for Cu, in equilibrium with solid MgCu₂ from the Materials Project and solid YMgCu₄ from the Materials Project. The heat would be −0.64 eV on Cu4, −0.61 eV on Cu1, −0.55 eV on Cu2, 0.04 eV on Mg and 0.98 eV on Y, in the growth that favours each. So those differences needn't be site preferences. The Ir prefers the site of Cu3 to that of Mg by 0.98 eV where the host is grown poorest in Cu, the site of Cu3 to that of Mg by 0.62 eV where it is poorest in Mg, and the site of Cu3 to that of Mg by 0.67 eV where it is poorest in Y. At saturation the heat on Cu3 is 0.10 eV, with chemical potentials, counted from the elements at 0 K, of −0.67 eV for Ir and 0.00 eV for Cu, in equilibrium with elemental Cu, solid MgCu₂ from the Materials Project and solid YIr₂ from the Materials Project. The higher the heat at saturation, the less dissolves.", "With the Ir on Cu3, relaxing moves the nearest atoms: 9 Cu by 0.04 Å outwards on average; 3 Y by 0.01 Å inwards. The Ir stays on the site, and as nearest neighbours has 9 Cu at 2.53 to 2.88 Å and 3 Y at 2.86 Å. By the cell's stress and the host's bulk modulus, each atom of Ir would swell the crystal by 3.2 Å³, or 23% of a mean atom's volume. The Ir has next to no moment.", "On Cu4 the Ir would change the volume by +2.9 Å³, and has 7 Cu at 2.51 to 2.55 Å and 3 Mg at 2.85 Å. On Cu1 it would change the volume by +3.1 Å³, and has 6 Cu at 2.50 Å and 6 Mg at 2.88 Å. On Cu2 it would change the volume by +3.2 Å³, and has 9 Cu at 2.54 to 2.88 Å and 3 Y at 2.85 Å. On Mg it would change the volume by −7.6 Å³, and has 12 Cu at 2.82 to 2.90 Å, 3 Mg at 2.90 Å and 1 Y at 3.18 Å. On Y it would change the volume by −9.9 Å³, ends 0.84 Å off the site, and has 1 Mg at 2.65 Å and 12 Cu at 2.69 to 2.76 Å.", "No site between the atoms was calculated. Each cell was relaxed again after the Ir had been pushed 0.3 Å off its place, so that no symmetry could hold it. That lowered the cell's energy by 0.53 eV for the lone Ir on Y, and the results above are for that form. A lower form may still have been missed. Zero-point motion and the entropy of vibrations are left out."]}, "run_times": {"this_property": ["Choice of a supercell: 1 s on 16 vCPUs (Intel Xeon).", "r²SCAN single point, 17 runs: from 32 s (24 atoms, 576 k-points) to 20 min (96 atoms, 144 k-points) on 16 vCPUs (Intel Xeon), summing to 80 min.", "r²SCAN relaxation in a fixed cell, 19 runs (96 atoms, 18 k-points): from 63 s (4 steps) to 7.4 min (5 steps) on 16 vCPUs (Intel Xeon), summing to 65 min.", "Together these used 39 vCPU-hours.", "Its runs, timed or not, include those on the perfect crystal, but not any shared ones behind its elements' energies and its competing phases."]}}